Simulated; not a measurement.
{"series": "β-Hydride elimination from NHMe in MH(NHMe), in the gas", "what_changes": "the central atom, M", "about": "These values are gathered from the members' own records, and the series may have further members that aren't given here. A pair of members is compared in the methods that have both. The methods disagree on it if two put it in opposite orders, each by more than any stated margin, and it's otherwise too close to tell if one is within that margin. Signs are counted likewise. A percentage is null where the mean size is within the margin. Agreement between methods doesn't show that they're right.", "quantities": [{"quantity": "the reaction's enthalpy at 298 K, in kJ/mol", "methods_and_checks": ["Single points, in Gaussian bases, on PBE0-D3(BJ) structures, with shared vibrational and spin–orbit terms. CCSD(T) is in a triple-zeta basis, with MP2's correction to quadruple zeta. A member may never have been made. The check that follows covers only the members that are marked as within it. On 16 measured enthalpies of reductive elimination (of H2, CH4, SiH4 or a halogen, mostly from groups 13 and 14), ωB97M-V is off by a mean of 11 kJ/mol (3.7%), and passes the marks that were set beforehand."], "members": [{"member": "SeH(NHMe)", "ωB97M-V": 26.5, "PBE0-D3(BJ)": 40.2, "r²SCAN-D4": 31.6, "ωB97M(2)": 27.7, "CCSD(T)": 20.0}, {"member": "TeH(NHMe)", "ωB97M-V": 50.3, "PBE0-D3(BJ)": 63.0, "r²SCAN-D4": 56.0, "ωB97M(2)": 52.1, "CCSD(T)": 46.2}], "agreement": {"margin": 4.0, "all methods": {"on_each_member's_sign": {"agree": 2, "disagree": 0}, "on_each_pair's_order": {"agree": 1, "disagree": 0}}, "PBE0-D3(BJ) against ωB97M-V": {"on_each_member's_sign": {"agree": 2, "disagree": 0}, "on_each_pair's_order": {"agree": 1, "disagree": 0}, "mean_difference": 13.2, "mean_absolute_difference_as_percent_of_the_mean_size": 34.4, "mean_absolute_difference_in_changes_between_members_as_percent_of_their_mean_size": 4.2}, "r²SCAN-D4 against ωB97M-V": {"on_each_member's_sign": {"agree": 2, "disagree": 0}, "on_each_pair's_order": {"agree": 1, "disagree": 0}, "mean_difference": 5.4, "mean_absolute_difference_as_percent_of_the_mean_size": 14.1, "mean_absolute_difference_in_changes_between_members_as_percent_of_their_mean_size": 2.5}, "ωB97M(2) against ωB97M-V": {"on_each_member's_sign": {"agree": 2, "disagree": 0}, "on_each_pair's_order": {"agree": 1, "disagree": 0}, "mean_difference": 1.5, "mean_absolute_difference_as_percent_of_the_mean_size": 3.9, "mean_absolute_difference_in_changes_between_members_as_percent_of_their_mean_size": 2.5}, "CCSD(T) against ωB97M-V": {"on_each_member's_sign": {"agree": 2, "disagree": 0}, "on_each_pair's_order": {"agree": 1, "disagree": 0}, "mean_difference": -5.3, "mean_absolute_difference_as_percent_of_the_mean_size": 13.8, "mean_absolute_difference_in_changes_between_members_as_percent_of_their_mean_size": 10.1}}}]}